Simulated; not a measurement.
{"property": "energy of a planar fault", "host": "Ti", "host_structure": "hcp", "fault": "I1 stacking fault on (0 0 0 1)", "condition": "+3% of normal strain", "series": ["The I1 stacking fault on (0 0 0 1) in hcp Ti, by normal strain"], "definition": "The energy is the excess over the perfect crystal, for each unit of the fault's area. The strain lies along the normal, with the plane's lattice held. Every functional's energy is at r²SCAN's constant normal stress, and counts the work done against that, which is most of the strain's effect, so their agreement on it says little.", "method": "r²SCAN, with plane waves and PAW, in a periodic cell of 11 atoms with no vacuum, and one fault in its 26 Å. The stacking defines the structure, so none was searched for. The atoms and the cell relaxed along the normal, keeping the threefold symmetry. The plane waves faded out smoothly about a cutoff of 360 eV, with Gaussian smearing of 0.2 eV, and energies are taken to zero width. It was relaxed on 21×21×3 (generalised) k-points, and its energy is on 38×38×5 (generalised). The DFT code's search for lower electronic states ran on each final structure, and included magnetic ones. PBEsol, RPBE and LDA repeated it as single points on r²SCAN's structures, at 330, 330 and 330 eV. The structures were scaled by 0.989 for PBEsol, 1.011 for RPBE and 0.976 for LDA, which brings the pure host to that functional's own volume. There is no spin–orbit coupling, and no vibration or temperature. Neighbours are listed out to 3.51 Å, or to 1.22 times the nearest one's distance if that is more.", "known_errors": "Against measured intrinsic faults in eight fcc metals, three of them from compilations, the median error was 7% (11 mJ/m²) in r²SCAN, 9% in PBEsol and 21% in RPBE. Other stackings weren't checked, nor any hcp metal but Co. Cells half as long again moved 14 faults' energies by 1.2 mJ/m² (0.5%) on average, and at most by 9 (2.5%). A metal's expansion is an estimate, corrected by the finer mesh's stress and a guessed stiffness, and can differ by 0.05 Å from its relaxed structure's. The effect of strain or of carriers hasn't been checked against measurements.", "fault_energy_mJ_per_m2": {"r2SCAN": 158, "PBEsol": 161, "RPBE": 137, "LDA": 176}, "agreement": "The methods agree on the sign. They span 39, or 25% of their mean size.", "at_the_fault_r2SCAN": {"energy_for_each_cell_of_the_plane_meV": 73.4, "area_of_that_cell_ang2": 7.46, "on_the_coarser_mesh_mJ_per_m2": 158, "expansion_along_the_normal_ang": 0.05, "layers_by_cubic_or_hexagonal_stacking": "hhhhhchhhhh", "nearest_inequivalent_atoms": [{"element": "Ti", "height_ang": -4.81, "stacking": "hexagonal", "neighbours_ang": "3 Ti at 2.915, 6 Ti at 2.936, 3 Ti at 2.954"}, {"element": "Ti", "height_ang": -2.39, "stacking": "hexagonal", "neighbours_ang": "9 Ti at 2.935, 3 Ti at 2.954"}, {"element": "Ti", "height_ang": 0.0, "stacking": "cubic", "neighbours_ang": "12 Ti at 2.934"}]}, "perfect_crystal_r2SCAN": {"space_group": "P6_3/mmc (194)", "unstrained_cell_to_which_the_indices_refer": {"a_ang": 2.936, "b_ang": 2.936, "c_ang": 4.639, "alpha": 90.0, "beta": 90.0, "gamma": 120.0}, "bulk_modulus_at_fixed_shape_and_sites_GPa": 117, "stress_xx_yy_zz_GPa_tension_positive": [2.1, 2.1, 5.6], "atoms": [{"element": "Ti", "neighbours_ang": "6 Ti at 2.929, 6 Ti at 2.936"}]}, "structure_r2SCAN": {"space_group": "R-3m (166)", "cell_ang": [[2.936, 0.0, 0.0], [1.468, 2.543, 0.0], [-1.468, 0.848, 26.326]], "atoms_ang": ["Ti 0.000 0.000 -0.024", "Ti 1.468 0.848 2.364", "Ti 1.468 2.543 4.761", "Ti 1.468 0.848 7.133", "Ti 1.468 2.543 9.552", "Ti 1.468 0.848 11.945", "Ti 0.000 1.695 14.338", "Ti 1.468 0.848 16.757", "Ti 0.000 1.695 19.129", "Ti 1.468 0.848 21.525", "Ti 0.000 1.695 23.914"]}, "run_times": ["r²SCAN relaxation of the perfect crystal, in the DFT code (2 atoms): 17 s on 8 vCPUs (AMD EPYC).", "r²SCAN relaxation of a fault, with single points of it and of the perfect crystal, in the DFT code (11 atoms): 213 s on 16 vCPUs (AMD EPYC).", "PBEsol search for the perfect crystal's volume, in the DFT code (2 atoms): 5 s on 8 vCPUs (AMD EPYC).", "PBEsol single points on r²SCAN's structures, in the DFT code (11 atoms): 222 s on 16 vCPUs (Intel Xeon).", "RPBE search for the perfect crystal's volume, in the DFT code (2 atoms): 7 s on 8 vCPUs (AMD EPYC).", "RPBE single points on r²SCAN's structures, in the DFT code (11 atoms): 247 s on 16 vCPUs (Intel Xeon).", "LDA search for the perfect crystal's volume, in the DFT code (2 atoms): 5 s on 8 vCPUs (AMD EPYC).", "LDA single points on r²SCAN's structures, in the DFT code (11 atoms): 167 s on 16 vCPUs (Intel Xeon)."]}